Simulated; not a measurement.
{"what": "Modifying a surface, as before an etch: added HBr, on a rearranged form of bare β-Ga₂O₃(010)", "coverage": "14 HBr molecules in the cell, which is 10.2 per nm², or 7 for each (1×1) cell of the unreconstructed face", "series": "The coverage changes, through 1, 4, 7, 10 and 14 in the cell.", "method": "Plane-wave PAW DFT in our DFT code, with a smooth cutoff centred on 570 eV, a Γ-centred 2×2 mesh, a dipole correction, and Gaussian smearing of 0.02 eV, extrapolated to zero. Slabs and gases were relaxed in r²SCAN+rVV10. RPBE, rev-vdW-DF2 and HSE06 are single points on the r²SCAN+rVV10 structures and lattice, and of those only rev-vdW-DF2 has dispersion. The cell keeps the untreated lattice, so a modified layer can be strained. Energies have no zero-point, thermal or spin–orbit terms, and none is a barrier. Each slab's energy had a search for lower electronic states, spin-polarised ones included (a lighter one in HSE06). Each gas is the lowest of a few shapes, in each functional's own lowest spin, which needn't be the measured ground state.", "starting_surface": "Ga₄₈O₇₂, over 137.4 Å². The slab was cut from the bulk crystal, with 6 planes, of which the lowest 2 are held. Its back is bare and relaxed. All that, and any count in its name, describes the surface as it was first made. A further search with nothing added, on learned potentials and then in DFT, found a rearranged form, which is the start here. Its energy against the first, in eV a cell, is -1.19 in r²SCAN+rVV10, -2.11 in RPBE and -1.30 in rev-vdW-DF2. Back bonds broken: 10 Ga–O. New ones: 14 Ga–O. Atoms other than H, N, O, S and halogens that lie over 1.2 Å from the first places that they best match: 4 Ga (up to 4.7 Å). Its top, from which heights count, lies 1.4 Å above the first form's. A real surface needn't have this form.", "search": "Basin hopping with short anneals, on the learned potentials PET-MAD-XS and PET-MAD-S (1.6), which have no spin, tried 13,836 structures, with the added atoms on the surface, in its bonds and beneath it. From the lowest, 200 more were tried on another learned potential. The lowest from a search that began on the surface as it was first made was a start and a candidate too. The lowest structures at a neighbouring coverage (after a further search) and with other added elements were also tried here, first on a learned potential. The surface's own atoms could move, but none was added or lost. A structure didn't count if a molecule had come off (but for a hydride that hydrogen bonds hold), if two like added atoms had bonded, if one lay among the held atoms, or if it stood over 6 Å above the starting top. DFT calculated 21 of them and relaxed 19, with PET-MAD-S choosing the optimiser's steps. The lowest in this cell needn't be the real surface's form, nor one that it can reach.", "known_errors": "This surface's values haven't been checked against measurements. On elemental metals, r²SCAN+rVV10 overbound 14 measured adatoms by a mean 12% of their bonds (0.41 eV), and RPBE erred by 5%. Against nine measured enthalpies of reactions among main-group gases, the bare electronic energies were off by a mean 2% (0.16 eV) in r²SCAN+rVV10, 8% in RPBE, 5% in rev-vdW-DF2 and 2% in HSE06. Against four of tungsten's fluorides, which also lack spin–orbit coupling, r²SCAN+rVV10 overbound by a mean 7% (0.9 eV). Removal energies haven't been checked against measurements, and aren't etch rates. They can jump by several eV between coverages, with how well the hole heals. Of about 1,600 whose remaining atoms another calculation also reached, a fifth were over 10% lower with the rest in its lowest known form. RPBE's removal energies can be far below the others'. In one test each on Si, TiN and HfO₂, relaxing the slabs in RPBE at its own volume raised them by 1, 5 and 19% (up to 0.65 eV), which closed under a fifth of that difference. A second search, twice as hard and from another seed, ended over 0.05 eV a cell above or below the first in 3 of 78 plain overlayers, and in 33 of 76 rebuilt layers. Those 33 differed by a median 3% of the mean reaction energy (0.04 eV), and four by over 10%. On the same structures and one k-point, VASP differed from our DFT code by a mean 0.7% in both 173 reaction energies (0.01 eV) and 100 removal energies (0.03 eV). Lower structures can still have been missed. A rebuilt layer's shift of levels depends on the structure that its search ended in, which all the methods share. In 76 such layers a second search moved it by a mean 22% (0.24 eV) in r²SCAN+rVV10, and by up to 2 eV, with a change of sign. It moved 78 plain overlayers' shifts by a mean 4%, and seven of those by 0.05 to 0.5 eV.", "lowest_structure_in_r²SCAN+rVV10": "Back bonds broken in the cell: 14. Added atoms that lie beneath a neighbour, other than H on N, O or a halogen: 2. Atoms other than H, N, O, S and halogens that lie over 1.2 Å from the starting places that they best match: 4 Ga (up to 4.3 Å; 3 lifted by over 1.5 Å, and at most 3.6). Still whole: 0 of the 14 HBr. New bonds among the surface's own atoms: 3 Ga–O. These changes count from the rearranged start. Of the back bonds of the surface as it was first made it breaks fewer (9), so some may only undo that rearrangement. Formed, and still on the surface: 1 H₂O (1 bonded to an atom of the surface).", "reaction_energies_eV (negative is downhill)": [{"reaction": "HBr(g) → HBr(surface, split or whole)", "mean_from_the_starting_surface": {"r²SCAN+rVV10": -1.69, "RPBE": -0.96, "rev-vdW-DF2": -1.5, "HSE06": -1.4}, "methods_on_its_sign": "they agree", "mean_from_10_to_14_in_the_cell": {"r²SCAN+rVV10": -0.82, "RPBE": -0.47, "rev-vdW-DF2": -0.79, "HSE06": -0.64}}], "taking_off_an_atom": {"about": "The energy to take one atom of the surface into the gas, alone or with ligands from within 5 Å. PET-MAD-S ranked up to 12 unlike atoms that have enough within that reach, mostly with only their own and the nearest others, and DFT relaxed what the easiest of those left behind. That had no further search, so each value is an upper bound on its reaction's energy in this cell. A lone atom was taken from a modified site. Bonds and moves are net changes, since a like atom can drop into the hole. Only these products were tried.", "from_this_surface": [{"leaves_as": "GaBr₃(g)", "its_unpaired_electrons_in_r²SCAN+rVV10": 0, "energy_eV": {"r²SCAN+rVV10": 1.14, "RPBE": -0.56, "rev-vdW-DF2": 0.94, "HSE06": 0.16}, "methods_on_the_sign": "they disagree, though the two with dispersion agree", "bonds_cut": {"Ga–Br": 1}, "its_ligands": "It had 3 of its 3 ligands already.", "atoms_tried": 6, "largest_move_of_the_rest_Å": 1.05}, {"leaves_as": "H₂O(g)", "its_unpaired_electrons_in_r²SCAN+rVV10": 0, "energy_eV": {"r²SCAN+rVV10": 1.6, "RPBE": 0.58, "rev-vdW-DF2": 1.36, "HSE06": 1.15}, "methods_on_the_sign": "they agree", "bonds_cut": {"Ga–O": 1}, "its_ligands": "It had 2 of its 2 ligands already.", "atoms_tried": 12, "largest_move_of_the_rest_Å": 0.8}]}, "the_modified_layer": {"about": "All in r²SCAN+rVV10, as means over each group. For the surface's own atoms, two numbers are the values before and after the modification. Bonds are judged by distance. A back bond joins two of the starting surface's atoms, other than H and terminal groups, and counts as broken once it's 25% longer or another atom has gone into it. ICOHP (more negative for a stronger covalent bond, and not a bond energy) and the bond order ICOBI come from our DFT code's own, still provisional projection, and compare only between bonds of the same elements. Bader's charges are left out where their basins are in doubt. Löwdin's depend on the projection, and show only trends.", "added_atoms": [{"atoms": "11 Br, bonded to 1 Ga", "height_over_those_Å": 1.29, "Bader_charge_e": -0.52, "Löwdin_charge_e": -0.19, "Br–Ga": {"length_Å": 2.34, "range_Å": [2.25, 2.58], "ICOHP_eV": -6.06, "ICOBI": 0.86}}, {"atoms": "1 Br, bonded to 2 Ga", "height_over_those_Å": 0.49, "Bader_charge_e": -0.48, "Löwdin_charge_e": -0.03, "Br–Ga": {"length_Å": 2.473, "range_Å": [2.43, 2.52], "ICOHP_eV": -4.31, "ICOBI": 0.61}}, {"atoms": "1 Br, bonded to 2 Ga, with at least one of those over 0.6 Å above it", "height_over_those_Å": 0.13, "Bader_charge_e": -0.54, "Löwdin_charge_e": -0.1, "Br–Ga": {"length_Å": 2.527, "range_Å": [2.49, 2.57], "ICOHP_eV": -3.9, "ICOBI": 0.53}}, {"atoms": "1 Br, bonded to 1 Ga, with at least one of those over 0.6 Å above it", "height_over_those_Å": -0.87, "Bader_charge_e": -0.53, "Löwdin_charge_e": -0.2, "Br–Ga": {"length_Å": 2.362, "ICOHP_eV": -5.46, "ICOBI": 0.79}}, {"atoms": "14 H, bonded to 1 O", "height_over_those_Å": 0.56, "Bader_charge_e": 0.61, "Löwdin_charge_e": 0.38, "H–O": {"length_Å": 0.983, "range_Å": [0.97, 1.03], "ICOHP_eV": -8.92, "ICOBI": 0.72}}], "lowest_and_highest_added_atom_over_the_starting_top_Å": [-2.76, 3.85], "mean_distance_to_the_nearest_like_added_atom_Å": {"H": 2.37, "Br": 3.66}, "the_surface's_atoms": [{"atoms": "4 Ga, bonded to 1 Br of the added atoms", "rise_Å": 0.15, "Bader_charge_e": [1.95, 1.9], "change_of_Löwdin_charge_e": -0.19, "back_bonds_an_atom": {"before": 4.8, "kept": 4.0, "broken": 0.8, "new": {"O": 0.2}}, "kept_back_bonds": {"to": "O", "length_Å": [1.961, 1.962], "ICOHP_eV": [-4.69, -4.61], "ICOBI": [0.499, 0.462]}}, {"atoms": "1 Ga, bonded to 2 Br of the added atoms", "rise_Å": 0.07, "Bader_charge_e": [1.95, 1.88], "change_of_Löwdin_charge_e": -0.27, "back_bonds_an_atom": {"before": 5.0, "kept": 4.0, "broken": 1.0}, "kept_back_bonds": {"to": "O", "length_Å": [2.022, 1.978], "ICOHP_eV": [-4.02, -4.36], "ICOBI": [0.428, 0.437]}}, {"atoms": "2 lifted Ga, bonded to 3 Br of the added atoms", "rise_Å": 2.3, "Bader_charge_e": [1.88, 1.53], "change_of_Löwdin_charge_e": -0.57, "back_bonds_an_atom": {"before": 4.0, "kept": 1.0, "broken": 3.0}, "kept_back_bonds": {"to": "O", "length_Å": [1.829, 1.911], "ICOHP_eV": [-6.73, -4.78], "ICOBI": [0.783, 0.521]}}, {"atoms": "1 lifted Ga, bonded to 4 Br of the added atoms", "rise_Å": 3.6, "Bader_charge_e": [1.93, 1.41], "change_of_Löwdin_charge_e": -0.75, "back_bonds_an_atom": {"before": 4.0, "kept": 0.0, "broken": 4.0}}, {"atoms": "12 O, bonded to 1 H of the added atoms", "rise_Å": -0.13, "Bader_charge_e": [-1.28, -1.29], "change_of_Löwdin_charge_e": 0.06, "back_bonds_an_atom": {"before": 2.8, "kept": 1.8, "broken": 0.9, "new": {"Ga": 0.2}}, "kept_back_bonds": {"to": "Ga", "length_Å": [1.909, 1.913], "ICOHP_eV": [-5.57, -5.14], "ICOBI": [0.6, 0.51]}}, {"atoms": "1 O, bonded to 2 H of the added atoms", "rise_Å": -1.67, "Bader_charge_e": [-1.21, -1.27], "change_of_Löwdin_charge_e": 0.14, "back_bonds_an_atom": {"before": 2.0, "kept": 0.0, "broken": 2.0, "new": {"Ga": 1.0}}}], "broken_back_bonds_in_the_cell": 14}, "levels_eV": {"about": "The edges are the highest filled and lowest empty levels on the mesh, from the vacuum over the top face. The whole slab's are often states of its untreated back, so the upper half's take only levels with a third or more of their weight above about the starting slab's middle, and can jump by 1 eV or more as a level crosses that share. They are a thin slab's, which may be surface states, and aren't the bulk's ionisation energy or electron affinity.", "edges": {"r²SCAN+rVV10": {"before": {"whole_slab": [-7.34, -5.38], "upper_half": [-7.34, -4.66]}, "after": {"whole_slab": [-7.58, -5.49], "upper_half": [-7.58, -4.26]}}, "HSE06": {"before": {"whole_slab": [-8.12, -5.04], "upper_half": [-8.12, -4.31]}, "after": {"whole_slab": [-8.09, -5.18], "upper_half": [-8.09, -3.94]}}}, "rise_of_the_vacuum_level_over_the_held_atoms'_potential": {"r²SCAN+rVV10": 0.21, "RPBE": 0.26, "rev-vdW-DF2": 0.12, "HSE06": 0.24}}, "other_structures": {"others_that_r²SCAN+rVV10_relaxed_to_within_0.01_to_0.2_eV_a_cell": 7}, "structure": {"about": "Relaxed in r²SCAN+rVV10, in Cartesian Å, and without its 60 deepest atoms.", "cell": [[11.595, 0.0, 0.0], [-2.913, 11.854, 0.0], [0.0, 0.0, 27.0]], "added": ["Br 4.79 9.21 15.01", "Br 3.26 2.35 14.34", "Br 7.14 2.14 14.06", "Br 9.19 5.52 13.96", "Br 5.47 5.50 13.65", "Br 1.69 5.73 13.08", "Br 2.10 10.94 12.74", "Br 5.91 11.43 12.11", "Br -0.67 8.06 11.85", "Br 1.41 0.13 11.80", "Br 7.36 7.84 11.61", "Br 3.89 8.08 11.48", "H 4.27 2.98 11.29", "Br -0.71 3.47 11.16", "H 6.95 3.29 11.08", "H 8.53 6.30 10.53", "H 2.35 6.13 10.52", "H 2.15 1.70 10.49", "H -0.17 5.65 10.48", "H 6.32 5.50 10.47", "H 8.40 9.39 10.39", "H 2.64 10.54 10.38", "H 8.63 1.45 10.28", "H 5.98 10.28 10.27", "Br 5.67 1.66 10.25", "H 3.61 10.97 9.12", "H 4.43 0.55 8.86", "H 9.02 0.03 8.39"], "others": ["Ga 7.56 4.18 13.17", "Ga 3.44 4.27 13.15", "Ga 4.21 10.04 12.98", "O 3.73 3.80 11.32", "O 7.53 4.05 11.26", "Ga -1.35 10.89 9.80", "Ga 8.94 3.89 9.75", "O 5.80 5.88 9.74", "O 2.81 5.82 9.73", "Ga 5.75 7.86 9.72", "O 8.83 5.84 9.71", "O 0.15 6.05 9.65", "O 2.41 2.13 9.64", "Ga -0.13 8.00 9.59", "O 8.73 9.84 9.58", "Ga 2.98 3.94 9.57", "O 8.63 2.03 9.51", "O 0.14 9.89 9.49", "O 2.93 10.29 9.48", "O 5.92 9.74 9.45", "Ga 2.90 7.02 8.28", "O 1.37 8.03 8.27", "Ga -0.01 4.88 8.23", "Ga 8.71 6.96 8.23", "Ga 5.82 4.80 8.23", "O 7.38 3.83 8.23", "O 4.54 7.76 8.21", "O -1.56 11.85 8.20", "Ga 7.36 9.91 8.20", "Ga 7.21 1.85 8.20", "Ga 1.50 10.02 8.18", "O 7.14 7.92 8.17", "O 4.45 11.84 8.15", "O 7.08 11.83 8.15", "O 4.18 3.96 8.14", "O 1.55 3.87 8.13", "O 10.00 4.00 8.12", "O -1.30 7.86 8.11", "O 4.16 0.09 8.05", "Ga 1.45 1.87 8.04", "O 2.83 5.99 6.73", "O 5.85 5.85 6.71", "O 0.08 5.91 6.70", "O 0.13 1.96 6.70", "O 2.74 9.91 6.70", "O 8.63 5.95 6.70", "O 5.95 2.03 6.69", "O 8.55 9.88 6.68", "Ga 4.36 10.80 6.67", "Ga 10.13 1.06 6.65", "Ga -1.46 10.80 6.65", "Ga 5.70 7.77 6.64", "O 8.58 2.08 6.63", "O 5.91 9.74 6.62", "O 0.11 9.79 6.62", "Ga 8.79 4.04 6.62", "O 2.77 2.10 6.61", "Ga 2.97 4.10 6.59", "Ga -0.12 7.82 6.58", "Ga 4.38 1.14 6.56"]}, "run_times": ["r²SCAN+rVV10 relaxation of the starting surface in our DFT code, with other functionals' single points, 2 runs (120 atoms): 892 to 924 s each on 16 vCPUs (AMD EPYC, Intel Xeon 6975P-C).", "r²SCAN+rVV10 relaxations of a gas in our DFT code, with other functionals' single points, 3 runs (2 to 4 atoms): 138 to 800 s each on 8 vCPUs (AMD EPYC, Intel Xeon).", "relaxations with the treatment undone, on the learned potential PET-MAD-S (1.6): 24 s on 16 vCPUs (AMD EPYC 9755).", "HSE06 single points in our DFT code, from r²SCAN+rVV10's states, 2 runs (120 to 148 atoms): 2,570 to 5,086 s each on 32 vCPUs (Intel Xeon).", "basin hopping on the learned potentials PET-MAD-XS and PET-MAD-S (1.6), 3 runs (148 atoms): 3,833 to 9,729 s each on 16 vCPUs (AMD EPYC).", "random changes to structures, with no calculation: 8 s on 4 vCPUs (AMD EPYC).", "relaxations with a learned potential, and not DFT, 3 runs (148 atoms): 2 to 33 s each on one shared H100.", "r²SCAN+rVV10 relaxations of a coverage's candidates in our DFT code, with other functionals' single points (148 atoms): 10,403 s on 16 vCPUs (Intel Xeon).", "r²SCAN+rVV10 relaxations of the surfaces that products leave behind, in our DFT code, with other functionals' single points (145 atoms): 2,595 s on 16 vCPUs (Intel Xeon)."]}